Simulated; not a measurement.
{"film": "amorphous Ga–Zn oxide (Ga:Zn = 1:5)", "defect": "a proton", "series": "Protons in whole cells of amorphous In–Ga–Zn oxides, from film to film", "method": "Plane-wave PAW DFT in our DFT code, at the one k-point (¼, ¼, ¼) and at the film's own fixed lattice. r²SCAN found the structures, with the middle of a smooth cutoff at 330 eV in the searches and then at 540 eV. HSE06, DD-PBE0 and HISS are single points at those structures, at 510 eV. DD-PBE0 has 1/ε∞ = 0.288 of exact exchange, by the film's calculated ε∞, and HISS is a double range-separated hybrid. An even number of electrons was relaxed without spin, and then tested for a lower magnetic state in r²SCAN, but not in the hybrids. \"HSE06, relaxed\" has each structure converged again in HSE06. The search alone was at the k-point (½, ½, ½). A site is named by the metals about its O in the perfect film. The proton was relaxed from three starts on every O, and from more on the lower ones, with no anneal of the film. The hydride was relaxed in holes throughout the cell, and again about the lowest. A minimum or a hop wasn't kept if its atoms that move over 0.5 Å are 20 or more, and form a chain across the cell, and so join their own images. A glass can relax for good when it's disturbed. So at low or limiting minima the defect was undone and the film relaxed, and any gain of over 0.05 eV was added back there, and at each minimum that is nearer to that film than to the first. That test can miss a gain, so a low site may still owe some of its depth to one. It can also find a gain that a form hadn't taken, which puts that form too high. H⁻ was also searched at a few single sites of the same cell, at (¼, ¼, ¼) and with its hops. The lowest of those forms count too where, after tests for a chain and for a gain, they lie clearly under the others in r²SCAN or in a hybrid's single point. At −1, H was also searched throughout the cell as a hydroxyl beside two electrons that metals trap, mostly by drawing two metals together as the O between them made way. That search was at (¼, ¼, ¼), and passed over any form whose undoing left the glass itself lower. Each such form has its own correction for images. It had no hops, so how fast it arises is unknown. Hops between those minima were then tried in rounds, the likeliest to carry the flow first, by nudged elastic bands or from guessed saddles, and each saddle was converged and relaxed down both sides. It gets the lesser of their gains, and lies no lower than either. A converged elastic band also joins its own ends, at its top, and a low one that failed to was run longer, with twice the images. A band can step over a narrow saddle or a gain, or pass through a minimum or a hop that spans the cell, and so may join its ends too low. The search paired only minima whose O lie within 3.5 Å in the perfect film, and tried at most two hops between two O. But the film can shift two O together, so a last stage also allowed pairs whose O lie further apart, and any hop that was guessed to be low. It tried those that were likely to lower the way across, in up to six rounds. The long-range barrier is the top of the lowest way that was found from a site to its own periodic image, over the cell's lowest site, without the zero-point energy. The diffusivity D is that of one defect in equilibrium on the whole periodic network, as the mean of three axes. The search aims at the lowest way in any direction, so D is often that of one channel, which repeats from cell to cell. Rates are from harmonic transition-state theory with quantum modes and no thermal expansion, times Skodje and Truhlar's tunnelling factor for a parabolic barrier. A prefactor is one saddle's rate divided by exp(−barrier/kT), so it includes the zero-point energy, which the barrier leaves out. Every method's rate has r²SCAN's prefactor, in which any other mode within 15 cm⁻¹ of zero counts as 15. The modes are the whole cell's, at the search's settings. A site's share of the time includes its vibrations' free energy, and a rate from the lowest site counts only for that site's share. Only the sites and saddles that matter most were converged at 540 eV, and have their own hybrids and modes. The rest keep the search's energies, moved as those moved on average, though a hybrid can reorder them by a few tenths of an eV. A linear fit of ours, of the hybrids' energies to interatomic distances, then picked any further minima of charge +1 that a hybrid might put under the lowest, and up to three of those were converged too. One was passed over if it lay in another relaxed film, or if its own or a neighbour's undoing showed a gain in r²SCAN, or by that fit one of over half its depth in a hybrid. No value is the fit's. It also picked saddles to converge, where their assumed heights made a hybrid's way across seem too low or too high. A step's free energy is never taken as lower than that of either end. Where unconverged minima more than halved D in that way, the weightiest were converged too. A missed hop would make D too low, and a missed deeper site too high. A real film also has rarer and deeper sites than one cell, and other defects that trap, so fewer defects should move more slowly there. A formation energy has the Fermi level at the same method's conduction edge, with the atoms at rest, counts O from ½O₂ and H from ½H₂, and has Kumagai and Oba's correction for a charge's images, as the mean over the cell's converged structures at that charge. The level is the Fermi level at which the lowest forms that were found at the two charges tie, wherever they lie in the cell. It's counted from that edge, so one in the gap is negative. D at the edge is for the Fermi level at the conduction edge, if the proton freely becomes the cell's lowest hydride or, where that was searched, its lowest hydroxyl beside two trapped electrons, which are assumed not to move. It counts H's own three modes in each. A hydride can in fact hop, which may raise it by several decades where the (+1/−1) level is in the gap, while a lower form at −1 would lower it. In, Ga and Zn count as bonded to O within 2.65, 2.35 and 2.5 Å, and to H within 2.45, 2.2 and 2.25. A bond to O is broken or made if it passes that by 0.15 Å on both sides. Each quantity is over those cells that have it.", "film's_making": "The film is modelled by 7 cubic, periodic and stoichiometric cells of 150 atoms, with no surface and no hydrogen of their own. A learned potential cooled each from a melt, at 30 K/ps from 1,900 to 700 K, at no pressure. Most compositions were cooled more slowly, but those like this one then tend to crystallise. 1 more of this film's cells was dropped for beginning to crystallise. r²SCAN relaxed the cells to zero pressure, though a cube keeps a shear stress of about 1 GPa, and aged them: it put a vacancy (neutral, and +2) or a proton at each O, or a hydride beside each metal atom, relaxed, undid that and relaxed again, and kept any form that was over 0.04 eV lower with no O–O or metal–metal bond. A wider search can still find lower ones. A sputtered or ALD film isn't made so, and its structure may differ.", "known_errors": {"sites": "In six cells of different compositions, r²SCAN's search for the proton went on with more starts at every O and about 70% more hops, which lowered the lowest site in one, by 0.06 eV. An anneal by a learned potential, of 32 ps at up to 900 K, then led to a deeper site in two, by 0.12 and 0.18 eV (9 and 15% of the long-range barrier), or in all six, by up to 0.5, if changes that span the cell count. None of those cells was of lowered density. Some of a site's depth in a hybrid may be a gain of the film's that r²SCAN lacks. The remaining tests were of defects at single sites in such films. Forms in five compositions were relaxed again in cells eight times as large, in r²SCAN at the lower cutoff and with no new search. Some bare vacancies then gave their electrons to the band, and fell by 0.4 to 1.5 eV (30% of r²SCAN's gap or more), so the small cell can hold forms that a film wouldn't. They were all three neutral ones whose filled level lay within 0.3 eV of the conduction edge, three of 13 from there to 0.7, and seven of nine at +1 within 0.6, but none of 13 deeper forms. With electrons kept at the defect, 39 levels moved by 0.05 eV (root mean square; 4% of that gap), and 81 formation energies by 0.06, but 20 others, in which more than five atoms move over 0.5 Å, by 0.18 (15%). At the same structures, 16 r²SCAN levels differed in VASP by 0.04 eV, and 40 formation energies by 0.07 (root mean squares; 3 and 5% of the gap). From each method's conduction edge, 29 levels lay on average 0.57 eV higher in r²SCAN than in the RPA with G₀W₀'s edge, and 0.40 higher in HSE06 (19 and 14% of G₀W₀'s gap). DD-PBE0's and HISS's differed from the RPA's by 2 and 5% of it (root mean squares), though their gaps are 17% wider. Those tests were made before the hydroxyl was searched at −1. With about twice the starts its energy stayed within 0.05 eV at 17 of 24 sites, fell at six, by up to 0.3 eV (about 25% of r²SCAN's gap), and rose at one, by 0.4. A site then also starts from the whole cell's other minima, which lowered about one in eight, by a median of 0.3 eV and up to 1.2. Others may be missed by as much. In cells eight times as large, 20 forms with two electrons trapped beside one H were relaxed again too. Five of the nine whose filled level lay over r²SCAN's conduction edge or within 0.3 eV of it gave them to the band, but none of 11 deeper ones. With their electrons kept, their levels moved by 0.05 eV (root mean square; 3% of r²SCAN's gap). With the hydroxyl, 13 r²SCAN levels differed in VASP by 0.02 eV (2% of the gap), and 11 lay on average 0.57 eV over the RPA's, HSE06's 0.36 over, DD-PBE0's 0.04 under and HISS's 0.06 over (19, 12, 1 and 2% of G₀W₀'s gap). The correction for images puts its whole charge at the H, which by a model of two point charges lowers its level by about 0.02 eV.", "diffusion": "In six cells of different compositions, r²SCAN's search went on with more starts at every O and about 70% more hops, but within its limits on which minima it pairs. That moved the barrier by at most 0.04 eV (3%), and D at 300 °C by at most 0.4 of a decade. An anneal by a learned potential, of 32 ps at up to 900 K, then led to a deeper site in two, by 0.12 and 0.18 eV (9 and 15% of the barrier, and about a decade in D), or in all six, by up to 0.5, if changes that span the cell count. In 14 cells the lowest site and the two weightiest saddles were converged again in a cell eight times as large, in r²SCAN at the lower cutoff and with no new search. The heights of 27 saddles moved by 0.12 eV (root mean square; 9% of the mean barrier), and by up to 0.3, while 1 didn't converge. None of those cells was of lowered density. Some of a site's depth in a hybrid may be a gain of the film's that r²SCAN lacks. The remaining tests were of single hops in such films. At the full cutoff and with opposite finite differences, 12 hops' r²SCAN prefactors moved by 0.08 of a decade (root mean square; 20%), but the harmonic approximation itself wasn't tested. At the same structures, 31 r²SCAN barriers differed in VASP by 0.05 eV (root mean square; 6%). Against the RPA at the same structures, 36 barriers of defects with H were on average 12% lower in r²SCAN, and 7 to 8% in HSE06 and DD-PBE0, while HISS's scattered by 12%. For 24 of bare vacancies, the root mean square difference was 5% in HSE06 and DD-PBE0, 10% in r²SCAN and 14% in HISS."}, "lab_check": {"sites": "We found no measured thermodynamic level or formation energy of this defect in an amorphous film, so those and their trends with composition are unchecked. r²SCAN and HSE06 make H a shallow donor in crystalline ZnO, In₂O₃ and β-Ga₂O₃, as H or muonium is observed to be, while DD-PBE0 and HISS put its (+1/−1) level 0.3 eV under β-Ga₂O₃'s conduction edge. In dense amorphous InGaZnO₄ each method makes the lowest H⁺ stabler than the lowest H⁻ up to the conduction edge, in all eight cells, and in HSE06 no neutral atom was stable at any of 58 sites, as measured carriers and muons imply. A hydroxyl beside two trapped electrons, which was searched after that check, is stabler than the cell's lowest H⁺ at the edge in one of them in DD-PBE0 and HISS, and in none in r²SCAN or HSE06. With no bar set, H⁻'s filled level there (at the 50 or so sites where it stood out from the valence band) was on average 27% shallower in HSE06 than a measured state that grows with H but may be OH's, and 3 to 6% deeper in HISS and DD-PBE0. Five of hydrogen's harmonic wavenumbers in crystalline ZnO and In₂O₃ were 5.3% from measured ones in r²SCAN (root mean square, with the stretches' anharmonicity taken out), which just misses our bar of 5%. HSE06's gap of amorphous InGaZnO₄ is 21% under measured ones, and DD-PBE0's and HISS's are 8 to 9% over.", "diffusion": "For H⁺ in crystalline In₂O₃, HSE06's diffusivity at 450 °C was 6 times the measured one, within our bar of 30 times, but its activation energy was 44% (0.21 eV) too high, which misses our bar of 25%. In amorphous InGaZnO₄, HSE06's diffusivity (a geometric mean of eight cells) was off from four measured ones by a factor of 12 (from the logarithms' root mean square), within the bar of 30, being about 12 times too low at 100 °C and 19 times too high at 400. Its activation energy was 54% (0.44 eV) over the slope through those four, which misses the bar of 25%, and the other methods' were 46 to 68% over. The search was widened after the first comparison, in which HSE06 had a factor of 14 and 61%. The four are from one study, by way of a later paper's figure, of films rich in H whose ratio we took to be 1:1:1, and don't lie on one line: deuterium's slope up to 200 °C is 0.89 eV, and H's from 300 °C is 1.29. In crystalline ZnO, where we set no bar as measured slopes disagree, HSE06's diffusivity at 300 °C was about 85 times two measured ones, which traps may lower. Models of films' anneals and transistors' drift that were built on like calculations have missed their tests against measurements."}, "density_g/cm³": 5.27, "cells": 7, "the level (+1/−1) between a cell's lowest forms, with H⁻ alone at −1, from the conduction edge, in eV": {"cells": 7, "mean": {"r²SCAN": 0.78, "HSE06": 0.56, "DD-PBE0": 0.11, "HISS": 0.21, "HSE06, relaxed": 0.54}, "standard_deviation": {"r²SCAN": 0.12, "HSE06": 0.12, "DD-PBE0": 0.12, "HISS": 0.12, "HSE06, relaxed": 0.13}, "least": {"r²SCAN": 0.62, "HSE06": 0.4, "DD-PBE0": -0.03, "HISS": 0.08, "HSE06, relaxed": 0.38}, "most": {"r²SCAN": 0.94, "HSE06": 0.74, "DD-PBE0": 0.29, "HISS": 0.37, "HSE06, relaxed": 0.73}}, "the level (+1/−1) between a cell's lowest forms, with the lower of H⁻ and a hydroxyl beside two trapped electrons, from the conduction edge, in eV": {"cells": 7, "mean": {"r²SCAN": 0.61, "HSE06": 0.41, "DD-PBE0": -0.02, "HISS": 0.15, "HSE06, relaxed": 0.39}, "standard_deviation": {"r²SCAN": 0.08, "HSE06": 0.07, "DD-PBE0": 0.07, "HISS": 0.1, "HSE06, relaxed": 0.07}, "least": {"r²SCAN": 0.49, "HSE06": 0.28, "DD-PBE0": -0.13, "HISS": 0.02, "HSE06, relaxed": 0.27}, "most": {"r²SCAN": 0.75, "HSE06": 0.5, "DD-PBE0": 0.05, "HISS": 0.32, "HSE06, relaxed": 0.49}, "note": "In 2 of those cells it rests on a trap that is shallow in r²SCAN, and half or more of such forms ionised in a larger cell."}, "a cell's lowest formation energy at charge +1, with the Fermi level at the conduction edge, in eV": {"cells": 7, "mean": {"r²SCAN": -1.09, "HSE06": -0.89, "DD-PBE0": -0.47, "HISS": -0.64, "HSE06, relaxed": -0.87}, "standard_deviation": {"r²SCAN": 0.19, "HSE06": 0.2, "DD-PBE0": 0.2, "HISS": 0.19, "HSE06, relaxed": 0.2}, "least": {"r²SCAN": -1.44, "HSE06": -1.23, "DD-PBE0": -0.81, "HISS": -0.89, "HSE06, relaxed": -1.22}, "most": {"r²SCAN": -0.84, "HSE06": -0.64, "DD-PBE0": -0.24, "HISS": -0.41, "HSE06, relaxed": -0.63}}, "a cell's lowest formation energy at charge −1 as H⁻, with the Fermi level at the conduction edge, in eV": {"cells": 7, "mean": {"r²SCAN": 0.46, "HSE06": 0.23, "DD-PBE0": -0.25, "HISS": -0.21, "HSE06, relaxed": 0.22}, "standard_deviation": {"r²SCAN": 0.25, "HSE06": 0.27, "DD-PBE0": 0.27, "HISS": 0.28, "HSE06, relaxed": 0.27}, "least": {"r²SCAN": 0.06, "HSE06": -0.22, "DD-PBE0": -0.71, "HISS": -0.68, "HSE06, relaxed": -0.23}, "most": {"r²SCAN": 0.75, "HSE06": 0.52, "DD-PBE0": 0.05, "HISS": 0.15, "HSE06, relaxed": 0.51}}, "the long-range barrier at charge +1, in eV": {"cells": 7, "mean": {"r²SCAN": 1.25, "HSE06": 1.32, "DD-PBE0": 1.35, "HISS": 1.46, "HSE06, relaxed": 1.32}, "standard_deviation": {"r²SCAN": 0.22, "HSE06": 0.24, "DD-PBE0": 0.24, "HISS": 0.25, "HSE06, relaxed": 0.24}, "least": {"r²SCAN": 0.95, "HSE06": 1.01, "DD-PBE0": 1.02, "HISS": 1.04, "HSE06, relaxed": 1.02}, "most": {"r²SCAN": 1.62, "HSE06": 1.7, "DD-PBE0": 1.74, "HISS": 1.79, "HSE06, relaxed": 1.69}}, "D's activation energy from 100 to 400 °C, in eV": {"cells": 7, "mean": {"r²SCAN": 1.19, "HSE06": 1.29, "DD-PBE0": 1.32, "HISS": 1.39, "HSE06, relaxed": 1.29}, "standard_deviation": {"r²SCAN": 0.22, "HSE06": 0.22, "DD-PBE0": 0.22, "HISS": 0.22, "HSE06, relaxed": 0.22}, "least": {"r²SCAN": 0.83, "HSE06": 0.96, "DD-PBE0": 1.01, "HISS": 1.05, "HSE06, relaxed": 0.96}, "most": {"r²SCAN": 1.53, "HSE06": 1.59, "DD-PBE0": 1.66, "HISS": 1.69, "HSE06, relaxed": 1.59}}, "the formation energy at charge +1 at the top of the lowest way of hops across a cell, with the Fermi level at the conduction edge, in eV": {"cells": 7, "mean": {"r²SCAN": 0.16, "HSE06": 0.43, "DD-PBE0": 0.88, "HISS": 0.82, "HSE06, relaxed": 0.45}, "standard_deviation": {"r²SCAN": 0.06, "HSE06": 0.08, "DD-PBE0": 0.09, "HISS": 0.1, "HSE06, relaxed": 0.07}, "least": {"r²SCAN": 0.08, "HSE06": 0.32, "DD-PBE0": 0.75, "HISS": 0.63, "HSE06, relaxed": 0.37}, "most": {"r²SCAN": 0.22, "HSE06": 0.53, "DD-PBE0": 0.99, "HISS": 0.91, "HSE06, relaxed": 0.54}}, "log10 of D, in cm²/s, at 100 °C": {"cells": 7, "mean": {"r²SCAN": -17.3, "HSE06": -18.4, "DD-PBE0": -18.8, "HISS": -19.7, "HSE06, relaxed": -18.4}, "standard_deviation": {"r²SCAN": 2.6, "HSE06": 2.6, "DD-PBE0": 2.7, "HISS": 2.7, "HSE06, relaxed": 2.6}}, "log10 of D, in cm²/s, at 200 °C": {"cells": 7, "mean": {"r²SCAN": -13.9, "HSE06": -14.7, "DD-PBE0": -15.0, "HISS": -15.8, "HSE06, relaxed": -14.7}, "standard_deviation": {"r²SCAN": 2.0, "HSE06": 2.0, "DD-PBE0": 2.1, "HISS": 2.1, "HSE06, relaxed": 2.0}}, "log10 of D, in cm²/s, at 300 °C": {"cells": 7, "mean": {"r²SCAN": -11.7, "HSE06": -12.3, "DD-PBE0": -12.6, "HISS": -13.2, "HSE06, relaxed": -12.3}, "standard_deviation": {"r²SCAN": 1.6, "HSE06": 1.7, "DD-PBE0": 1.7, "HISS": 1.7, "HSE06, relaxed": 1.6}}, "log10 of D, in cm²/s, at 400 °C": {"cells": 7, "mean": {"r²SCAN": -10.1, "HSE06": -10.6, "DD-PBE0": -10.8, "HISS": -11.4, "HSE06, relaxed": -10.7}, "standard_deviation": {"r²SCAN": 1.3, "HSE06": 1.4, "DD-PBE0": 1.4, "HISS": 1.4, "HSE06, relaxed": 1.3}}, "log10 of D at the edge, in cm²/s, at 100 °C": {"cells": 7, "mean": {"r²SCAN": -17.3, "HSE06": -18.4, "DD-PBE0": -20.0, "HISS": -19.7, "HSE06, relaxed": -18.4}, "standard_deviation": {"r²SCAN": 2.6, "HSE06": 2.6, "DD-PBE0": 1.9, "HISS": 2.7, "HSE06, relaxed": 2.6}}, "log10 of D at the edge, in cm²/s, at 200 °C": {"cells": 7, "mean": {"r²SCAN": -13.9, "HSE06": -14.7, "DD-PBE0": -16.0, "HISS": -15.8, "HSE06, relaxed": -14.7}, "standard_deviation": {"r²SCAN": 2.0, "HSE06": 2.0, "DD-PBE0": 1.5, "HISS": 2.1, "HSE06, relaxed": 2.0}}, "log10 of D at the edge, in cm²/s, at 300 °C": {"cells": 7, "mean": {"r²SCAN": -11.7, "HSE06": -12.3, "DD-PBE0": -13.4, "HISS": -13.2, "HSE06, relaxed": -12.3}, "standard_deviation": {"r²SCAN": 1.6, "HSE06": 1.7, "DD-PBE0": 1.2, "HISS": 1.6, "HSE06, relaxed": 1.6}}, "log10 of D at the edge, in cm²/s, at 400 °C": {"cells": 7, "mean": {"r²SCAN": -10.1, "HSE06": -10.6, "DD-PBE0": -11.5, "HISS": -11.4, "HSE06, relaxed": -10.7}, "standard_deviation": {"r²SCAN": 1.3, "HSE06": 1.4, "DD-PBE0": 1.0, "HISS": 1.4, "HSE06, relaxed": 1.3}}, "r²SCAN's_energy_at_charge_+1,_over_its_cell's_mean,_by_the_metals_about_the_O_eV": {"Zn3": "-0.49, with a standard deviation of 0.22 over 22 sites", "GaZn2": "-0.17, with a standard deviation of 0.29 over 94 sites", "Zn5": "-0.09, with a standard deviation of 0.28 over 11 sites", "Zn4": "-0.04, with a standard deviation of 0.36 over 222 sites", "GaZn3": "0.16, with a standard deviation of 0.33 over 150 sites", "Ga2Zn": "0.21, with a standard deviation of 0.31 over 28 sites", "Ga2Zn2": "0.36, with a standard deviation of 0.37 over 13 sites"}}